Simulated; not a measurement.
{"formula": "ZrVO4", "space_group": "C2/m", "property": "electronic permittivity and Born charges", "method": {"name": "HSE06 perturbation theory, with the ions held, on the structure from r²SCAN+U (U = 1 eV on V), in its magnetic order", "program": "dft", "known_error": "In our tests of HSE06 on 15 magnetic insulators, beside four in which it gave no value or didn't finish, the electronic permittivity was typically 6% from the measured one, and no crystal's mean error was much over 10%, except in two compounds of Eu, whose values were 20 and 51% too high."}, "notes": ["The indices and the reflectance, at normal incidence, hold well below the gap and above the vibrations, and the polarisability is by Clausius and Mossotti's relation. A single permittivity is a mean over directions, and the single index and the reflectance follow from the mean electronic permittivity. The principal indices are listed lowest first, and the birefringence is their spread.", "Tensors have x along a and y in the plane of a and b, and a Born tensor is that of the atom at its site's listed position, with a row for each direction of the field. An element's sites are numbered in the structure's order.", "The structure's stability wasn't tested in HSE06.", "The remaining notes are on the crystal's structure and ground state.", "r²SCAN+U can choose the wrong magnetic order, or give one to a crystal that really has none.", "A U can give moments to a compound with one d electron that really has none, as it does the metal SrVO₃, and VO₂, whose ions really pair."], "caution": "The crystal's structure or ground state is in some doubt; see the notes after the results.", "values": {"electronic_permittivity": 4.3, "refractive_index": 2.07, "principal_refractive_indices": [2.026, 2.07, 2.123], "birefringence": 0.096, "reflectance_below_the_gap": 0.122, "electronic_polarisability_Å3_per_formula_unit": 9.86, "electronic_permittivity_tensor": [[4.11, 0, 0.01], [0, 4.28, 0], [0.01, 0, 4.51]], "born_charges_e": [{"site": "Zr", "mean": 5.45, "tensor": [[5.12, 0, 0.57], [0, 5.35, 0], [-0.04, 0, 5.88]]}, {"site": "V", "mean": 4.7, "tensor": [[4.4, 0, -0.42], [0, 4.37, 0], [0, 0, 5.31]]}, {"site": "O1", "mean": -2.62, "tensor": [[-4.3, 0, -0.27], [0, -0.89, 0], [0.03, 0, -2.67]]}, {"site": "O2", "mean": -2.43, "tensor": [[-0.98, 0, -0.1], [0, -0.91, 0], [-0.21, 0, -5.39]]}, {"site": "O3", "mean": -2.5, "tensor": [[-1.76, 0, 0.16], [0, -3.81, 0], [0.1, 0, -1.94]]}, {"site": "O4", "mean": -2.59, "tensor": [[-2.48, 0, 0.07], [0, -4.11, 0], [0.12, 0, -1.19]]}]}, "structure": {"cell": {"a": 12.787, "b": 3.865, "c": 6.688, "beta": 107.46}, "sites": [["Zr", "4i", 0.1047, 0, 0.2123], ["V", "4i", 0.1951, 0, 0.7961], ["O", "4i", 0.0608, 0, 0.8799], ["O", "4i", 0.1284, 0, 0.5388], ["O", "4i", 0.2654, 0, 0.1387], ["O", "4i", 0.3448, 0, 0.7664]], "relaxed_in": "r²SCAN+U (U = 1 eV on V)", "starting_structure": "a calculated one from the Alexandria database"}, "ground_state": {"method": "r²SCAN+U", "program": "dft", "energy_above_hull_meV_per_atom": 56, "magnetic_order": "antiferromagnetic", "kind_of_order_is_decided_in_this_method": false}, "notes_on_the_results": {"notes": ["The remaining notes are on the crystal's structure and ground state.", "Another structure of this formula, one from Alexandria in space group P2/c, lies 51 meV per atom below the crystal.", "The magnetic order is undecided, since the lowest states are too close to rank with confidence.", "The gap depends on the order: in r²SCAN+U and on the same k-points, another state, with a net moment of 1.0 μB per formula unit, has a gap that is 0.08 eV narrower."]}, "run_times": {"this_property": ["HSE06 single point (24 atoms, 18 k-points, spin-polarised): 3.5 min on 16 vCPUs (AMD EPYC).", "HSE06 DFPT permittivity and Born charges with their ground state (24 atoms, 18 k-points, spin-polarised): 20 min on 32 vCPUs (AMD EPYC).", "Together these used 12 vCPU-hours."]}}